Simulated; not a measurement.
{"molecule": "CoHCl", "what": "The cross section and rate for the ionisation of chlorohydridocobalt by electrons, with its polarisability, in the gas", "formula": "HClCo", "about": "Each species is calculated as one molecule in vacuum, in its lowest form found. Molecules are chosen to fill series, and some have never been made.", "series": ["The ions of MHCl, in the gas", "The ions of CoClX, in the gas", "The ions of CoHX, in the gas", "The ions of CoHₙCl, in the gas", "The ions of CoH₂₋ₙClₙ, in the gas", "The ions of CoHClₙ, in the gas"], "method": {"structure": "The lowest form found of the neutral, a quartet, from starts that the learned potential OrbMol-v2 proposed. It was relaxed in ωB97X-D3(BJ), in PySCF.", "cross_section": "The binary-encounter-Bethe (BEB) model of Kim and Rudd (Phys. Rev. A 50, 3954), a formula with no fitted constant, on the binding and kinetic energies of Hartree–Fock orbitals from PySCF 2.15.1. Those are in def2-TZVP. The level with the largest share (55%) of the orbital that ωB97X-D3(BJ)'s ion lacks is moved to ωB97M-V's vertical ionisation energy, as is any that lies above that, and the others keep Hartree–Fock's energies, which are often too deep. The rates depend strongly on those levels, so they're rougher than the peak. It's the total over all the ions that a collision gives, but leaves out excitation followed by autoionisation. Orbitals of like energies are listed together. Atoms beyond Ne have that basis uncontracted, and SBKJC core potentials, after Huo and Kim (Chem. Phys. Lett. 319, 576). Ionisation from those cores is left out.", "on_G₀W₀'s_levels": "The same sum, on ωB97X-D3(BJ)'s orbitals in that basis, with their binding energies from PySCF's G₀W₀ (density-fitted, by analytic continuation), and with no level moved. Each estimates a band of the photoelectron spectrum, without spin–orbit coupling, though beyond about 20 eV a real band often breaks up into satellites. Levels that DFT puts deeper than 40 eV only keep DFT's energies, and are marked so. A level's make-up is Löwdin's, in the free atoms' orbitals. Each spin has levels of its own, which only roughly stand for the ion's multiplets.", "dipole_and_polarisability": "ωB97M-V without its VV10 term, in PySCF, with all electrons in x2c-TZVPPall and diffuse functions. The polarisability is the electronic part alone, from the dipole in small static fields."}, "checks_against_measurements": ["On 1 measured peak cross section of a transition metal's compound, BEB on Hartree–Fock's levels is off by 0.30 Å² (2.0%), but that is too few to judge. BEB on G₀W₀'s levels is off by 9.7%.", "The rates, and the cross sections away from the peak, aren't checked.", "On 23 measured first photoelectron bands of transition metals' compounds (mostly closed shells), G₀W₀ is off by a mean of 0.25 eV (2.6%) and at most 0.7 eV, which passes the limit of 5% that was set beforehand. Their deeper levels aren't checked.", "On 16 measured polarisabilities (of hydrides, halides, three metallocenes and OsO4), ωB97M-V is off by a mean of 0.31 Å³ (3.6%), which passes the limit of 6% that was set beforehand, as do its trends. It had no case like this one, so this counts as unchecked."], "vertical_ionisation_energy_eV": {"ωB97M-V": 10.85, "PBE0-D3(BJ)": 10.58, "r²SCAN-D4": 10.14, "B2GP-PLYP-D3(BJ)": 10.82, "CCSD(T)": 10.78}, "Hartree–Fock_orbitals_[binding_eV,kinetic_eV,electrons]": [[11.4, 18.1, 1], [11.9, 26.7, 2], [11.9, 29.6, 2], [12.1, 19.9, 1], [13.2, 32.1, 1], [14.0, 24.3, 1], [16.6, 205.7, 2, "moved to the ionisation energy"], [19.4, 219.4, 2], [20.7, 202.9, 1], [20.7, 223.4, 2], [28.4, 15.1, 1], [28.5, 17.8, 1], [78.5, 114.1, 3], [88.4, 116.3, 3], [122.5, 60.2, 1], [130.9, 61.0, 1]], "BEB_cross_section_Å²": {"12 eV": 0.0879, "15 eV": 1.19, "20 eV": 2.9, "30 eV": 5.06, "50 eV": 6.72, "70 eV": 7.03, "100 eV": 6.85, "200 eV": 5.6, "500 eV": 3.48, "1000 eV": 2.18}, "its_peak": {"eV": 72, "Å²": 7.04}, "BEB_rate_coefficient_for_Maxwellian_electrons_m³_per_s": {"kT = 2 eV": {"value": 1.5e-16, "with_the_methods'_highest_and_lowest_ionisation_energies": [1.5e-16, 1.6e-16]}, "kT = 3 eV": {"value": 1.4e-15, "with_the_methods'_highest_and_lowest_ionisation_energies": [1.4e-15, 1.5e-15]}, "kT = 5 eV": {"value": 9.9e-15, "with_the_methods'_highest_and_lowest_ionisation_energies": [9.9e-15, 1e-14]}, "kT = 10 eV": {"value": 5.1e-14, "with_the_methods'_highest_and_lowest_ionisation_energies": [5.1e-14, 5.2e-14]}}, "on_G₀W₀'s_levels": {"G₀W₀_levels_[binding_eV,kinetic_eV,electrons,make-up]": [[11.2, 56.2, 2, "83% Cl 3p"], [11.4, 24.8, 1, "52% H 1s, 40% Cl 3p"], [11.4, 26.8, 1, "44% Cl 3p, 40% H 1s"], [11.4, 32.3, 1, "74% Cl 3p"], [11.4, 35.6, 1, "90% Cl 3p"], [12.5, 56.2, 1, "60% Cl 3p, 22% Co 4s"], [12.6, 181.4, 2, "86% Co 3d"], [13.5, 38.7, 1, "49% Cl 3p"], [14.4, 214.1, 2, "98% Co 3d"], [15.4, 216.3, 2, "98% Co 3d"], [15.8, 172.2, 1, "79% Co 3d"], [24.2, 16.0, 2, "93% Cl 3s"], [69.4, 113.9, 3, "100% Co 3p", "DFT's"], [73.7, 115.5, 3, "100% Co 3p", "DFT's"], [107.7, 60.0, 1, "99% Co 3s", "DFT's"], [111.6, 60.5, 1, "99% Co 3s", "DFT's"]], "BEB_cross_section_Å²": {"12 eV": 0.177, "15 eV": 1.18, "20 eV": 2.84, "30 eV": 5.01, "50 eV": 6.78, "70 eV": 7.21, "100 eV": 7.15, "200 eV": 6.01, "500 eV": 3.8, "1000 eV": 2.4}, "its_peak": {"eV": 80, "Å²": 7.24}, "BEB_rate_coefficient_for_Maxwellian_electrons_m³_per_s": {"kT = 2 eV": 1.6e-16, "kT = 3 eV": 1.4e-15, "kT = 5 eV": 9.8e-15, "kT = 10 eV": 5.1e-14}, "agreement": "Its first level, at 11.16 eV, is 3% above ωB97M-V's vertical ionisation energy. Its peak is 3% above that on Hartree–Fock's levels, and its rate at kT = 3 eV is 1% above theirs."}, "in_ωB97M-V": {"dipole_moment_D": 1.6, "mean_polarisability_Å³": 6.5}, "atoms_in_ωB97X-D3(BJ)_Å": "Co 0.000 0.000 0.000; H -1.216 0.504 0.852; Cl 1.681 -0.680 -1.156", "run_times": ["ωB97X-D3(BJ) relaxations of a neutral species, with its vibrations, and its single points in four functionals and with spin–orbit coupling, and its ions at that structure, its Hartree–Fock orbitals and its dipole in small fields, in PySCF (3 atoms): 235 s on 4 vCPUs (AMD EPYC).", "ωB97X-D3(BJ) single points of a neutral and its cation, with the neutral's Hartree–Fock orbitals and G0W0 levels, in PySCF (3 atoms): 42 s on 4 vCPUs (Intel Xeon)."]}